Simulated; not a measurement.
{"material": "amorphous Si₄O₅N₂", "defect": "Os in place of Si", "method": "These results are calculated by density functional theory, in the hybrid HSE06 unless a key names another functional. The film is modelled by 6 periodic cells, with no surface, which were chosen from 32 for a low energy, a wide gap and few dangling bonds. First learned NEP potentials quenched them from the melt at about 4 K/ps and a chosen density, with springs against gas molecules, and the learned PET-MAD-S 1.6 annealed those. r²SCAN then aged each by keeping whichever of over 100 local disturbances lowered it, and r²SCAN+rVV10 relaxed it to zero stress. Plain r²SCAN then relaxed its atoms once more. Each site is a random Si atom of a cell. The film only relaxes about the defect, and isn't melted or annealed with it, so an impurity that was there during growth may be bonded otherwise. Our plane-wave PAW DFT code relaxed each charge at fixed volume and spin, first in r²SCAN (500 eV) from distorted starts and from the neighbouring charges' structures, and then in HSE06 (450 eV) from the best of those, at the k-point (¼, ¼, ¼), with Γ too for the band edges. Spin–orbit coupling and zero-point motion are left out. Charged cells have Kumagai and Oba's correction, and vertical levels that of Gake et al., both in our own code, with the film's dielectric constants from perturbation theory in r²SCAN, at Γ in one to three of its cells.", "known_error": "In our tests, mostly on vacancies, H and main-group guests in oxides and nitrides, a site's thermodynamic level in HSE06 moved by 0.05 eV in VASP at the same structures (root mean square), by 0.2 in a cell four times as large, and by 0.2 with 60% more starts, which moved a mean of six sites by 0.1. Most hardly moved, and a few by 1 eV or more. Those starts moved HSE06's vertical levels by 0.4 eV, and formation energies in both HSE06 and r²SCAN by 0.2, apart from two sites in Si₃N₄. Where we compared them, HSE06's gaps of such cells lay from about 1.5 eV under measured ones (SiO₂ and AlN) to about 1 over (Nb₂O₅), so whether a level near an edge is in a real film's gap isn't settled.", "check_against_measurements": "We found no measured level of an identified defect in an amorphous nitride. In HSE06, eleven vertical levels in amorphous oxides were 0.9 eV from measured absorption, photoemission and detrapping energies (root mean square), which misses our bar of 0.6, though an absorption also has the attraction that these leave out. The error in a change was 1.2 eV, against 2.1 for predicting none. HSE06's thermodynamic levels in two silicate glasses failed against redox potentials in melts: under 80% of pairs were in order, and changes were worse than predicting none. A melt compensates each charge and these cells don't, and the errors follow the defect's charge, by about 1 eV for each unit.", "warnings": ["Some of these results are doubtful; see the notes after them."], "definitions": "A level is the Fermi level at which two relaxed charges are equal in energy, whatever barrier lies between them. A vertical level keeps the atoms of its first charge, and has no attraction between electron and hole. Each method's edges are its own highest filled and lowest empty levels of the same cell with nothing added. They can be tail states, and they and the film's own traps can lie on the miscoordinated atoms that a fast quench leaves. U is the level at which a charge gains an electron less that at which it loses one. It is given only at sites where every carrier is on or beside the defect, and the spin on the Os changes in both steps with no bond between anions made or broken, so its mean needn't be the difference of the mean levels. A carrier counts as spread if under about half of it lies in a sphere of 15 atoms' volume. So small a cell can't hold a shallow, hydrogen-like state. A state with no unpaired electron is spin-restricted. Each method has its own state of each charge, which is the lowest that it found, except that one with a spread carrier has to be 0.7 eV lower to count, and one with a carrier trapped elsewhere 0.5 eV. Charges that weren't tried can be lower, as the film itself can trap further carriers. A bond is any contact within 0.45 Å of the covalent radii's sum that no third atom bridges at over 80°. Formation energies have the Fermi level at the method's own valence edge, and exchange atoms with hcp Os and Si. They leave out what the glass itself gained, where undoing the defect shows a gain. If the Os held all the change, its formal valence would be the charge plus 4. An atom's spin or share is that in its Voronoi cell.", "charges_tried": ["+2", "+1", "0", "−1", "−2"], "site": "3 of 6", "place_angstrom": [10.34, 5.67, 7.84], "bonds_of_the_Si_that_was_there_in_r2scan": "O at 1.61, N at 1.67, N at 1.72, N at 1.76 Å", "the_host_cells_atoms_by_number_of_bonds_in_r2scan": {"N": {"2": 1, "3": 19}, "O": {"2": 49, "3": 1}, "Si": {"4": 40}}, "structure_before_relaxing_made_from_the_r2scan_host": {"lattice_angstrom": [[11.6, 0.267, -0.137], [0.267, 11.379, 0.111], [-0.137, 0.111, 11.269]], "positions_angstrom": {"N1": [10.66, 8.31, 9.76], "N2": [6.32, 10.65, 8.86], "N3": [9.03, 11.58, 1.66], "N4": [0.38, 2.73, 5.43], "N5": [5.75, 4.04, 0.46], "N6": [9.39, 2.13, 3.01], "N7": [0.46, 5.58, 5.05], "N8": [8.71, 9.1, 3.46], "N9": [8.63, 5.84, 7.69], "N10": [0.14, 0.65, 1.58], "N11": [6.67, 2.21, 2.33], "N12": [10.75, 4.31, 6.97], "N13": [6.75, 9.85, 6.01], "N14": [4.08, 11.04, 10.7], "N15": [3.14, 1.03, 8.37], "N16": [11.04, 7.17, 7.24], "N17": [11.23, 8.55, 4.75], "N18": [7.51, 11.49, 4.0], "N19": [1.23, 5.93, 2.29], "N20": [3.11, 2.29, 5.88], "O21": [8.53, 3.52, 9.01], "O22": [10.58, 6.41, 0.52], "O23": [11.06, 1.41, 7.45], "O24": [10.73, 4.4, 2.2], "O25": [3.9, 9.74, 8.29], "O26": [10.17, 6.84, 2.97], "O27": [8.75, 8.47, 7.62], "O28": [2.94, 11.08, 1.73], "O29": [3.9, 3.63, 8.17], "O30": [2.16, 3.85, 3.79], "O31": [10.66, 10.77, 3.22], "O32": [3.96, 5.94, 7.03], "O33": [4.07, 2.56, 1.99], "O34": [8.33, 3.08, 0.31], "O35": [1.47, 10.13, 3.6], "O36": [3.3, 7.2, 0.8], "O37": [1.34, 1.04, 10.48], "O38": [1.55, 10.59, 7.69], "O39": [4.62, 1.1, 4.02], "O40": [4.81, 9.13, 1.45], "O41": [5.85, 6.69, 0.59], "O42": [3.05, 4.59, 0.67], "O43": [1.83, 1.27, 3.64], "O44": [1.87, 7.54, 6.35], "O45": [5.56, 0.97, 6.52], "O46": [10.76, 10.06, 7.71], "O47": [6.25, 8.66, 4.02], "O48": [3.63, 11.07, 6.06], "O49": [3.56, 2.44, 10.71], "O50": [9.65, 4.41, 4.5], "O51": [1.16, 6.38, 10.83], "O52": [8.02, 4.45, 2.36], "O53": [11.61, 11.2, 5.51], "O54": [8.81, 10.16, 10.03], "O55": [7.75, 1.23, 9.98], "O56": [11.31, 10.87, 10.62], "O57": [6.25, 4.62, 7.84], "O58": [5.22, 0.18, 1.65], "O59": [1.4, 2.96, 7.97], "O60": [4.95, 8.57, 10.26], "O61": [7.26, 5.57, 10.06], "O62": [10.77, 5.58, 9.39], "O63": [6.6, 7.23, 6.44], "O64": [3.04, 6.22, 4.48], "O65": [4.67, 5.67, 9.63], "O66": [4.3, 8.2, 5.75], "O67": [10.1, 9.19, 1.02], "O68": [8.22, 11.56, 7.68], "O69": [10.29, 2.01, 10.48], "O70": [8.93, 7.15, 5.3], "Si71": [2.94, 1.07, 10.08], "Si72": [4.12, 3.39, 0.61], "Si73": [5.16, 1.51, 2.57], "Si74": [10.22, 0.91, 2.2], "Si75": [3.32, 6.95, 5.93], "Si76": [3.11, 10.95, 7.59], "Si77": [11.1, 5.98, 1.97], "Si78": [7.33, 9.91, 4.32], "Si79": [1.48, 0.11, 2.59], "Si80": [4.7, 5.01, 8.13], "Si81": [7.89, 1.13, 2.8], "Si82": [7.65, 4.85, 8.64], "Si83": [8.73, 2.47, 10.25], "Si84": [4.25, 1.02, 5.56], "Si85": [11.66, 11.25, 7.12], "Si86": [5.82, 5.58, 10.8], "Si87": [4.74, 7.85, 0.46], "Si88": [5.88, 8.44, 5.6], "Si89": [10.32, 8.54, 8.07], "Si90": [9.41, 10.02, 2.23], "Si91": [8.19, 7.19, 6.76], "Si92": [10.2, 9.68, 10.7], "Si93": [9.71, 7.88, 4.1], "Si94": [9.41, 3.85, 3.0], "Si95": [1.88, 2.52, 4.67], "Si96": [2.24, 5.98, 0.85], "Si97": [0.07, 2.6, 7.14], "Si98": [2.92, 2.53, 7.57], "Si99": [11.06, 4.46, 5.28], "Si100": [11.49, 0.99, 10.96], "Si101": [11.18, 6.78, 10.39], "Si102": [7.14, 3.5, 1.34], "Si103": [1.76, 5.41, 3.88], "Si104": [6.72, 11.09, 7.17], "Si105": [0.36, 7.08, 5.94], "Si106": [4.88, 10.02, 9.55], "Si107": [7.88, 11.23, 9.26], "Si108": [11.73, 10.12, 4.33], "Si109": [4.36, 10.63, 1.11], "Os110": [10.34, 5.67, 7.84]}}, "gap_in_hse06_ev": 5.06, "gap_in_r2scan_ev": 4.09, "levels": [{"charges": "+2/+1", "above_valence_edge_in_hse06_ev": -0.01, "below_conduction_edge_in_hse06_ev": 5.07, "above_valence_edge_in_r2scan_ev": -1.11, "notes_on_hse06": ["Here it lies below the valence edge, so charge +2 is at best metastable.", "Here a carrier lies mainly on the film's atoms beyond the defect's first neighbours at charge +2, in a trap that the film has anyway or that the defect made."]}, {"charges": "+1/0", "above_valence_edge_in_hse06_ev": 1.1, "below_conduction_edge_in_hse06_ev": 3.96, "above_valence_edge_in_r2scan_ev": 0.65}, {"charges": "0/−1", "above_valence_edge_in_hse06_ev": 2.92, "below_conduction_edge_in_hse06_ev": 2.14, "above_valence_edge_in_r2scan_ev": 2.04}, {"charges": "−1/−2", "above_valence_edge_in_hse06_ev": 4.22, "below_conduction_edge_in_hse06_ev": 0.84, "above_valence_edge_in_r2scan_ev": 2.82}], "vertical_levels": [{"from_charge": "+1", "to_charge": "0", "above_valence_edge_in_hse06_ev": 1.95, "below_conduction_edge_in_hse06_ev": 3.11}, {"from_charge": "0", "to_charge": "+1", "above_valence_edge_in_hse06_ev": 0.27, "below_conduction_edge_in_hse06_ev": 4.79}, {"from_charge": "0", "to_charge": "−1", "above_valence_edge_in_hse06_ev": 4.71, "below_conduction_edge_in_hse06_ev": 0.36}, {"from_charge": "−1", "to_charge": "0", "above_valence_edge_in_hse06_ev": 1.26, "below_conduction_edge_in_hse06_ev": 3.8}, {"from_charge": "−1", "to_charge": "−2", "above_valence_edge_in_hse06_ev": 5.21, "below_conduction_edge_in_hse06_ev": -0.15, "notes_on_hse06": ["Here it lies within the conduction band."]}, {"from_charge": "−2", "to_charge": "−1", "above_valence_edge_in_hse06_ev": 3.23, "below_conduction_edge_in_hse06_ev": 1.83}], "u_by_charge_in_hse06_ev": {"0": 1.82, "−1": 1.3}, "states_in_hse06": [{"charge": "+2", "unpaired_electrons": 2, "carriers": "some trapped elsewhere in the film", "formation_energy_in_r2scan_ev": 8.2, "correction_included_in_hse06_ev": 1.48, "bonds_of_the_added_Os": "O at 1.81, N at 1.82, N at 1.86, N at 1.99, O at 2.51 Å", "atoms_with_most_spin": [{"atom": "N18", "spin": 0.81, "from_the_added_atom_angstrom": 7.4, "bonds": "Si at 1.69, Si at 1.69 Å"}, {"atom": "Os110", "spin": 0.63}, {"atom": "N16", "spin": 0.13, "from_the_added_atom_angstrom": 2.0, "bonds": "Si at 1.74, Si at 1.76, Os at 1.99 Å"}, {"atom": "O62", "spin": 0.11, "from_the_added_atom_angstrom": 1.8, "bonds": "Si at 1.64, Os at 1.81 Å"}], "other_minima": [{"uncorrected_energy_over_this_in_hse06_ev": 0.59, "unpaired_electrons": 0, "carriers": "on or beside the defect"}], "unpaired_electrons_tried_in_either_method": [0, 2], "starts": {"HSE06": 2, "r²SCAN": 19}, "largest_force_ev_per_angstrom": 0.034, "relaxed_positions_of_atoms_that_moved_over_0.15_angstrom": {"N4": [0.33, 2.62, 5.33], "N9": [8.41, 5.79, 7.66], "N12": [10.63, 4.11, 6.82], "N18": [7.64, 11.4, 3.92], "O21": [8.69, 3.64, 9.01], "O23": [10.94, 1.25, 7.36], "O29": [3.64, 3.71, 8.21], "O36": [3.45, 7.22, 1.03], "O40": [4.97, 9.2, 1.46], "O46": [10.76, 9.93, 7.62], "O51": [1.31, 6.69, 10.96], "O55": [7.83, 1.27, 9.82], "O57": [6.11, 4.42, 7.95], "O59": [1.24, 2.82, 7.88], "O62": [11.16, 5.58, 9.55], "Si82": [7.51, 4.77, 8.68], "Si96": [2.32, 6.08, 0.96], "Si97": [-0.03, 2.39, 7.01], "Si101": [11.35, 6.93, 10.47], "Os110": [10.19, 5.4, 8.03]}}, {"charge": "+1", "unpaired_electrons": 1, "carriers": "on or beside the defect", "lowest_of_the_charges_tried_at_fermi_levels": "below 1.10 eV", "formation_energy_in_r2scan_ev": 7.09, "correction_included_in_hse06_ev": 0.5, "bonds_of_the_added_Os": "O at 1.81, N at 1.82, N at 1.86, N at 1.99, O at 2.51 Å", "atoms_with_most_spin": [{"atom": "Os110", "spin": 0.63}, {"atom": "N16", "spin": 0.13, "from_the_added_atom_angstrom": 2.0, "bonds": "Si at 1.74, Si at 1.76, Os at 1.99 Å"}, {"atom": "O62", "spin": 0.1, "from_the_added_atom_angstrom": 1.8, "bonds": "Si at 1.64, Os at 1.81 Å"}], "unpaired_electrons_tried_in_either_method": [1, 3], "starts": {"HSE06": 1, "r²SCAN": 12}, "largest_force_ev_per_angstrom": 0.032, "relaxed_positions_of_atoms_that_moved_over_0.15_angstrom": {"N9": [8.41, 5.79, 7.63], "N12": [10.63, 4.13, 6.82], "O21": [8.7, 3.64, 8.99], "O23": [10.94, 1.26, 7.36], "O29": [3.63, 3.72, 8.22], "O36": [3.46, 7.21, 1.01], "O40": [4.94, 9.19, 1.46], "O46": [10.75, 9.93, 7.62], "O51": [1.31, 6.67, 10.95], "O55": [7.82, 1.29, 9.83], "O57": [6.11, 4.42, 7.95], "O59": [1.24, 2.83, 7.9], "O62": [11.14, 5.59, 9.56], "Si82": [7.51, 4.77, 8.66], "Si96": [2.33, 6.06, 0.95], "Si97": [-0.03, 2.4, 7.01], "Si101": [11.34, 6.93, 10.48], "Os110": [10.19, 5.41, 8.02]}}, {"charge": "0", "unpaired_electrons": 0, "carriers": "on or beside the defect", "lowest_of_the_charges_tried_at_fermi_levels": "above 1.10 eV and below 2.92 eV", "formation_energy_in_r2scan_ev": 7.73, "bonds_of_the_added_Os": "N at 1.83, O at 1.87, N at 1.88, N at 2.11, O at 2.43 Å", "other_minima": [{"uncorrected_energy_over_this_in_hse06_ev": 0.47, "unpaired_electrons": 2}, {"uncorrected_energy_over_this_in_hse06_ev": 0.48, "unpaired_electrons": 0}], "unpaired_electrons_tried_in_either_method": [0, 2, 4], "starts": {"HSE06": 3, "r²SCAN": 18}, "largest_force_ev_per_angstrom": 0.02, "relaxed_positions_of_atoms_that_moved_over_0.15_angstrom": {"N4": [0.32, 2.6, 5.31], "N9": [8.32, 5.75, 7.61], "N12": [10.61, 4.06, 6.81], "O22": [10.71, 6.52, 0.55], "O23": [10.89, 1.2, 7.32], "O29": [3.52, 3.75, 8.22], "O35": [1.46, 10.01, 3.49], "O36": [3.46, 7.19, 1.05], "O46": [10.75, 9.89, 7.6], "O51": [1.32, 6.68, 10.97], "O53": [11.8, 11.05, 5.48], "O57": [6.03, 4.36, 7.98], "O59": [1.19, 2.72, 7.89], "O62": [11.14, 5.59, 9.56], "Si80": [4.53, 4.99, 8.21], "Si82": [7.46, 4.75, 8.64], "Si85": [11.67, 11.08, 7.08], "Si96": [2.32, 6.06, 0.96], "Si97": [-0.09, 2.36, 6.99], "Si98": [2.76, 2.5, 7.58], "Si101": [11.36, 6.91, 10.44], "Os110": [10.09, 5.32, 8.04]}}, {"charge": "−1", "unpaired_electrons": 1, "carriers": "on or beside the defect", "lowest_of_the_charges_tried_at_fermi_levels": "above 2.92 eV and below 4.22 eV", "formation_energy_in_r2scan_ev": 9.78, "correction_included_in_hse06_ev": 0.2, "bonds_of_the_added_Os": "N at 1.78, O at 1.90, N at 1.99, N at 2.22, Si at 2.37 Å", "atoms_with_most_spin": [{"atom": "Os110", "spin": 0.61}, {"atom": "N12", "spin": 0.25, "from_the_added_atom_angstrom": 1.8, "bonds": "Si at 1.68, Os at 1.78 Å"}], "other_minima": [{"uncorrected_energy_over_this_in_hse06_ev": 0.4, "unpaired_electrons": 3}], "unpaired_electrons_tried_in_either_method": [1, 3, 5], "starts": {"HSE06": 4, "r²SCAN": 24}, "largest_force_ev_per_angstrom": 0.016, "relaxed_positions_of_atoms_that_moved_over_0.15_angstrom": {"N4": [0.26, 2.8, 5.49], "N9": [8.57, 5.56, 7.46], "N12": [10.12, 3.42, 7.35], "O21": [8.22, 3.4, 9.09], "O22": [10.74, 6.34, 0.43], "O23": [11.24, 1.07, 7.45], "O27": [8.74, 8.22, 7.68], "O29": [3.69, 3.66, 8.19], "O35": [1.48, 10.08, 3.42], "O36": [3.48, 7.15, 1.07], "O38": [1.6, 10.25, 7.78], "O43": [1.67, 1.25, 3.69], "O44": [1.91, 7.61, 6.2], "O46": [10.67, 9.92, 7.59], "O51": [1.35, 6.7, 10.94], "O53": [11.86, 11.04, 5.49], "O55": [7.7, 1.12, 10.09], "O57": [6.1, 4.55, 7.82], "O59": [1.22, 2.91, 7.93], "O62": [11.32, 5.65, 9.32], "Si82": [7.55, 4.76, 8.55], "Si85": [11.76, 10.95, 7.1], "Si89": [10.33, 8.38, 8.04], "Si91": [8.26, 7.02, 6.68], "Si97": [-0.07, 2.32, 7.11], "Si98": [2.75, 2.51, 7.58], "Si99": [10.98, 4.62, 5.43], "Si101": [11.4, 6.86, 10.35], "Os110": [10.49, 5.13, 7.7]}}, {"charge": "−2", "unpaired_electrons": 0, "carriers": "on or beside the defect", "lowest_of_the_charges_tried_at_fermi_levels": "above 4.22 eV", "formation_energy_in_r2scan_ev": 12.6, "correction_included_in_hse06_ev": 1.12, "bonds_of_the_added_Os": "N at 1.88, O at 1.93, N at 2.05, N at 2.23, Si at 2.31 Å", "other_minima": [{"uncorrected_energy_over_this_in_hse06_ev": -0.33, "unpaired_electrons": 2, "carriers": "some trapped elsewhere in the film"}, {"uncorrected_energy_over_this_in_hse06_ev": 0.12, "unpaired_electrons": 2}, {"uncorrected_energy_over_this_in_hse06_ev": 0.19, "unpaired_electrons": 4, "carriers": "some trapped elsewhere in the film"}, {"uncorrected_energy_over_this_in_hse06_ev": 0.78, "unpaired_electrons": 4}], "unpaired_electrons_tried_in_either_method": [0, 2, 4], "starts": {"HSE06": 5, "r²SCAN": 23}, "largest_force_ev_per_angstrom": 0.008, "relaxed_positions_of_atoms_that_moved_over_0.15_angstrom": {"N4": [0.24, 2.81, 5.49], "N9": [8.55, 5.5, 7.41], "N12": [9.96, 3.43, 7.28], "N16": [11.2, 7.24, 7.17], "N17": [11.28, 8.53, 4.6], "O21": [8.14, 3.34, 9.11], "O22": [10.78, 6.34, 0.41], "O23": [11.19, 1.11, 7.46], "O27": [8.76, 8.19, 7.68], "O29": [3.63, 3.67, 8.19], "O35": [1.48, 10.1, 3.44], "O36": [3.53, 7.13, 1.12], "O38": [1.57, 10.28, 7.78], "O41": [6.0, 6.74, 0.49], "O43": [1.67, 1.26, 3.69], "O44": [1.95, 7.64, 6.14], "O46": [10.64, 9.94, 7.62], "O51": [1.38, 6.78, 10.97], "O53": [11.83, 11.04, 5.5], "O55": [7.7, 1.07, 10.13], "O57": [6.07, 4.5, 7.81], "O59": [1.16, 2.89, 7.94], "O61": [7.22, 5.58, 9.88], "O62": [11.45, 5.66, 9.31], "O63": [6.69, 7.14, 6.34], "Si82": [7.56, 4.71, 8.49], "Si83": [8.6, 2.39, 10.3], "Si85": [11.72, 10.99, 7.11], "Si89": [10.35, 8.37, 8.03], "Si91": [8.29, 6.97, 6.69], "Si95": [1.72, 2.53, 4.72], "Si96": [2.34, 6.05, 0.94], "Si97": [-0.19, 2.38, 7.13], "Si98": [2.69, 2.53, 7.58], "Si99": [10.97, 4.65, 5.47], "Si101": [11.45, 6.86, 10.33], "Os110": [10.55, 5.17, 7.68]}}], "notes_on_the_results": {"warnings": ["HSE06 often shares a hole between two O in silica, as at five of our six sites of Al there, where spin resonance finds it on one."]}}